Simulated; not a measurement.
{"series": "on several surfaces: Cu(acac)₂ binds at X–H and loses acac as Hacac", "what_changes": "the surface", "about": "These values are gathered from the members' own records, and the series may have further members that aren't given here. A pair of members is compared in the methods that have both. The methods disagree on it if two put it in opposite orders, each by more than any stated margin, and it's otherwise too close to tell if one is within that margin. Signs are counted likewise. A percentage is null where the mean size is within the margin. Agreement between methods doesn't show that they're right.", "quantities": [{"quantity": "the barrier from the lowest earlier minimum on the surface to the saddle, in eV", "methods_and_checks": [{"for": ["Si(100)-(2×1), with one H on each dimer atom"], "about": "Plane-wave PAW DFT on slabs in the DFT code, with no zero-point terms. A learned potential proposed the structures, r²SCAN+rVV10 converged them, and any other method is a single point on those. This sort of step hasn't been checked against measurements. Where 17 of our saddles' energies from the gas were set against experiments, mostly for small molecules on silicon and metals, r²SCAN+rVV10 was off by 0.38 eV on average (70% of their mean size), and too low in 16. On the same structures the error was 0.30 eV (55%) in rev-vdW-DF2, 0.28 eV (51%) in RPBE. RPBE has no dispersion term, so can put a state that dispersion binds, as it does a large adsorbed molecule, far too high. The methods' agreement is therefore also counted without it. A value “on a cluster” is a hybrid's on the slab, corrected to the named method on a cluster that is cut from it, and so isn't independent of that hybrid's."}, {"for": ["hydroxylated monoclinic HfO₂(-111), with 2.3 terminal OH and 2.3 bridging OH per nm²", "hydroxylated α-Al₂O₃(0001), with 15.3 bridging OH per nm²", "α-cristobalite SiO₂(101) with 4.9 single silanols per nm²", "β-Si₃N₄(0001) with 6.0 NH₂ and 6.0 NH per nm²"], "about": "Plane-wave PAW DFT on slabs in the DFT code, with no zero-point terms. A learned potential proposed the structures, r²SCAN+rVV10 converged them, and any other method is a single point on those. This sort of step missed our check against measurements. Against 4 measured apparent activation energies, of silanes with silica's OH and of water with Al–CH₃, with zero-point terms added, r²SCAN+rVV10 was off by 0.27 eV on average (31% of their mean size), and too low in 2. On the same structures the error was 0.26 eV (30%) in HSE06-D3(BJ), 0.28 eV (33%) in rev-vdW-DF2, 0.48 eV (56%) in RPBE. Of 5 differences over 0.3 eV between those cases, r²SCAN+rVV10 had the right sign in 3, and was off by 0.45 eV (55%) on average. One reference was measured in supercritical CO₂, and one is our slope through two measured rates. No barrier of a metal precursor, or on a nitride, was checked. As a rough test of energies, one molecule's ligand exchanges in r²SCAN+rVV10 released this share of a whole cycle's measured heat, which includes the film's condensation: 72% for Al₂O₃. RPBE has no dispersion term, so can put a state that dispersion binds, as it does a large adsorbed molecule, far too high. The methods' agreement is therefore also counted without it."}], "members": [{"member": "Si(100)-(2×1), with one H on each dimer atom", "note": "Its own record lists a doubt.", "r²SCAN+rVV10": 1.24, "HSE06-D3(BJ)": 1.42, "rev-vdW-DF2": 1.09, "RPBE": 1.4, "ωB97M-V on a cluster": 1.61}, {"member": "hydroxylated monoclinic HfO₂(-111), with 2.3 terminal OH and 2.3 bridging OH per nm²", "note": "Its own record lists a doubt.", "r²SCAN+rVV10": 1.21, "HSE06-D3(BJ)": 1.22, "rev-vdW-DF2": 1.19, "RPBE": 1.34, "ωB97M-V": 1.23}, {"member": "hydroxylated α-Al₂O₃(0001), with 15.3 bridging OH per nm²", "note": "Its own record lists a doubt. Its saddle is very loose, or another motion's.", "r²SCAN+rVV10": 1.57, "HSE06-D3(BJ)": 1.56, "rev-vdW-DF2": 1.62, "RPBE": 1.59, "ωB97M-V": 1.51}, {"member": "α-cristobalite SiO₂(101) with 4.9 single silanols per nm²", "r²SCAN+rVV10": 0.58, "HSE06-D3(BJ)": 0.61, "rev-vdW-DF2": 0.65, "RPBE": 0.61, "ωB97M-V": 0.57}, {"member": "β-Si₃N₄(0001) with 6.0 NH₂ and 6.0 NH per nm²", "note": "Only a later part of the step has a saddle."}], "agreement": {"margin": 0.03, "all methods but RPBE and ωB97M-V on a cluster": {"on_each_member's_sign": {"agree": 4, "disagree": 0}, "on_each_pair's_order": {"agree": 5, "disagree": 1}}, "all methods": {"on_each_member's_sign": {"agree": 4, "disagree": 0}, "on_each_pair's_order": {"agree": 5, "disagree": 1}}, "HSE06-D3(BJ) against r²SCAN+rVV10": {"on_each_member's_sign": {"agree": 4, "disagree": 0}, "on_each_pair's_order": {"agree": 5, "disagree": 0, "too_close_to_tell": 1}, "mean_difference": 0.0525, "mean_absolute_difference_as_percent_of_the_mean_size": 5.0, "mean_absolute_difference_in_changes_between_members_as_percent_of_their_mean_size": 19.7}, "rev-vdW-DF2 against r²SCAN+rVV10": {"on_each_member's_sign": {"agree": 4, "disagree": 0}, "on_each_pair's_order": {"agree": 5, "disagree": 0, "too_close_to_tell": 1}, "mean_difference": -0.0125, "mean_absolute_difference_as_percent_of_the_mean_size": 6.3, "mean_absolute_difference_in_changes_between_members_as_percent_of_their_mean_size": 24.3}, "ωB97M-V against r²SCAN+rVV10": {"on_each_member's_sign": {"agree": 3, "disagree": 0}, "on_each_pair's_order": {"agree": 3, "disagree": 0}, "mean_difference": -0.0167, "mean_absolute_difference_as_percent_of_the_mean_size": 2.7, "mean_absolute_difference_in_changes_between_members_as_percent_of_their_mean_size": 8.1}, "RPBE against r²SCAN+rVV10": {"on_each_member's_sign": {"agree": 4, "disagree": 0}, "on_each_pair's_order": {"agree": 5, "disagree": 0, "too_close_to_tell": 1}, "mean_difference": 0.085, "mean_absolute_difference_as_percent_of_the_mean_size": 7.4, "mean_absolute_difference_in_changes_between_members_as_percent_of_their_mean_size": 17.3}}}, {"quantity": "the largest rise on the whole way from the reactants to the products, any desorption included, in eV", "methods_and_checks": [{"for": ["Si(100)-(2×1), with one H on each dimer atom"], "about": "Plane-wave PAW DFT on slabs in the DFT code, with no zero-point terms. A learned potential proposed the structures, r²SCAN+rVV10 converged them, and any other method is a single point on those. This sort of step hasn't been checked against measurements. Where 17 of our saddles' energies from the gas were set against experiments, mostly for small molecules on silicon and metals, r²SCAN+rVV10 was off by 0.38 eV on average (70% of their mean size), and too low in 16. On the same structures the error was 0.30 eV (55%) in rev-vdW-DF2, 0.28 eV (51%) in RPBE. RPBE has no dispersion term, so can put a state that dispersion binds, as it does a large adsorbed molecule, far too high. The methods' agreement is therefore also counted without it. A value “on a cluster” is a hybrid's on the slab, corrected to the named method on a cluster that is cut from it, and so isn't independent of that hybrid's."}, {"for": ["hydroxylated monoclinic HfO₂(-111), with 2.3 terminal OH and 2.3 bridging OH per nm²", "hydroxylated α-Al₂O₃(0001), with 15.3 bridging OH per nm²", "α-cristobalite SiO₂(101) with 4.9 single silanols per nm²", "β-Si₃N₄(0001) with 6.0 NH₂ and 6.0 NH per nm²"], "about": "Plane-wave PAW DFT on slabs in the DFT code, with no zero-point terms. A learned potential proposed the structures, r²SCAN+rVV10 converged them, and any other method is a single point on those. This sort of step missed our check against measurements. Against 4 measured apparent activation energies, of silanes with silica's OH and of water with Al–CH₃, with zero-point terms added, r²SCAN+rVV10 was off by 0.27 eV on average (31% of their mean size), and too low in 2. On the same structures the error was 0.26 eV (30%) in HSE06-D3(BJ), 0.28 eV (33%) in rev-vdW-DF2, 0.48 eV (56%) in RPBE. Of 5 differences over 0.3 eV between those cases, r²SCAN+rVV10 had the right sign in 3, and was off by 0.45 eV (55%) on average. One reference was measured in supercritical CO₂, and one is our slope through two measured rates. No barrier of a metal precursor, or on a nitride, was checked. As a rough test of energies, one molecule's ligand exchanges in r²SCAN+rVV10 released this share of a whole cycle's measured heat, which includes the film's condensation: 72% for Al₂O₃. RPBE has no dispersion term, so can put a state that dispersion binds, as it does a large adsorbed molecule, far too high. The methods' agreement is therefore also counted without it."}], "members": [{"member": "Si(100)-(2×1), with one H on each dimer atom", "note": "Its own record lists a doubt.", "r²SCAN+rVV10": 1.24, "HSE06-D3(BJ)": 1.42, "rev-vdW-DF2": 1.09, "RPBE": 1.86, "ωB97M-V on a cluster": 1.61}, {"member": "hydroxylated monoclinic HfO₂(-111), with 2.3 terminal OH and 2.3 bridging OH per nm²", "note": "Its own record lists a doubt.", "r²SCAN+rVV10": 2.01, "HSE06-D3(BJ)": 2.03, "rev-vdW-DF2": 1.68, "RPBE": 1.74, "ωB97M-V": 2.1}, {"member": "hydroxylated α-Al₂O₃(0001), with 15.3 bridging OH per nm²", "note": "Its own record lists a doubt.", "r²SCAN+rVV10": 2.26, "HSE06-D3(BJ)": 2.22, "rev-vdW-DF2": 2.06, "RPBE": 2.08, "ωB97M-V": 2.34}, {"member": "α-cristobalite SiO₂(101) with 4.9 single silanols per nm²", "r²SCAN+rVV10": 1.78, "HSE06-D3(BJ)": 1.74, "rev-vdW-DF2": 1.58, "RPBE": 0.7, "ωB97M-V": 1.73}, {"member": "β-Si₃N₄(0001) with 6.0 NH₂ and 6.0 NH per nm²", "note": "Only a later part of the step has a saddle."}], "agreement": {"margin": 0.03, "all methods but RPBE and ωB97M-V on a cluster": {"on_each_member's_sign": {"agree": 4, "disagree": 0}, "on_each_pair's_order": {"agree": 6, "disagree": 0}}, "all methods": {"on_each_member's_sign": {"agree": 4, "disagree": 0}, "on_each_pair's_order": {"agree": 4, "disagree": 2}}, "HSE06-D3(BJ) against r²SCAN+rVV10": {"on_each_member's_sign": {"agree": 4, "disagree": 0}, "on_each_pair's_order": {"agree": 6, "disagree": 0}, "mean_difference": 0.03, "mean_absolute_difference_as_percent_of_the_mean_size": 3.8, "mean_absolute_difference_in_changes_between_members_as_percent_of_their_mean_size": 21.9}, "rev-vdW-DF2 against r²SCAN+rVV10": {"on_each_member's_sign": {"agree": 4, "disagree": 0}, "on_each_pair's_order": {"agree": 6, "disagree": 0}, "mean_difference": -0.22, "mean_absolute_difference_as_percent_of_the_mean_size": 12.1, "mean_absolute_difference_in_changes_between_members_as_percent_of_their_mean_size": 16.4}, "ωB97M-V against r²SCAN+rVV10": {"on_each_member's_sign": {"agree": 3, "disagree": 0}, "on_each_pair's_order": {"agree": 3, "disagree": 0}, "mean_difference": 0.04, "mean_absolute_difference_as_percent_of_the_mean_size": 3.6, "mean_absolute_difference_in_changes_between_members_as_percent_of_their_mean_size": 29.2}, "RPBE against r²SCAN+rVV10": {"on_each_member's_sign": {"agree": 4, "disagree": 0}, "on_each_pair's_order": {"agree": 4, "disagree": 2}, "mean_difference": -0.227, "mean_absolute_difference_as_percent_of_the_mean_size": 29.5, "mean_absolute_difference_in_changes_between_members_as_percent_of_their_mean_size": 157.8}}}, {"quantity": "the saddle's energy from the gas, in eV", "methods_and_checks": [{"for": ["Si(100)-(2×1), with one H on each dimer atom"], "about": "Plane-wave PAW DFT on slabs in the DFT code, with no zero-point terms. A learned potential proposed the structures, r²SCAN+rVV10 converged them, and any other method is a single point on those. This sort of step hasn't been checked against measurements. Where 17 of our saddles' energies from the gas were set against experiments, mostly for small molecules on silicon and metals, r²SCAN+rVV10 was off by 0.38 eV on average (70% of their mean size), and too low in 16. On the same structures the error was 0.30 eV (55%) in rev-vdW-DF2, 0.28 eV (51%) in RPBE. RPBE has no dispersion term, so can put a state that dispersion binds, as it does a large adsorbed molecule, far too high. The methods' agreement is therefore also counted without it. A value “on a cluster” is a hybrid's on the slab, corrected to the named method on a cluster that is cut from it, and so isn't independent of that hybrid's."}, {"for": ["hydroxylated monoclinic HfO₂(-111), with 2.3 terminal OH and 2.3 bridging OH per nm²", "hydroxylated α-Al₂O₃(0001), with 15.3 bridging OH per nm²", "α-cristobalite SiO₂(101) with 4.9 single silanols per nm²", "β-Si₃N₄(0001) with 6.0 NH₂ and 6.0 NH per nm²"], "about": "Plane-wave PAW DFT on slabs in the DFT code, with no zero-point terms. A learned potential proposed the structures, r²SCAN+rVV10 converged them, and any other method is a single point on those. This sort of step missed our check against measurements. Against 4 measured apparent activation energies, of silanes with silica's OH and of water with Al–CH₃, with zero-point terms added, r²SCAN+rVV10 was off by 0.27 eV on average (31% of their mean size), and too low in 2. On the same structures the error was 0.26 eV (30%) in HSE06-D3(BJ), 0.28 eV (33%) in rev-vdW-DF2, 0.48 eV (56%) in RPBE. Of 5 differences over 0.3 eV between those cases, r²SCAN+rVV10 had the right sign in 3, and was off by 0.45 eV (55%) on average. One reference was measured in supercritical CO₂, and one is our slope through two measured rates. No barrier of a metal precursor, or on a nitride, was checked. As a rough test of energies, one molecule's ligand exchanges in r²SCAN+rVV10 released this share of a whole cycle's measured heat, which includes the film's condensation: 72% for Al₂O₃. RPBE has no dispersion term, so can put a state that dispersion binds, as it does a large adsorbed molecule, far too high. The methods' agreement is therefore also counted without it."}], "members": [{"member": "Si(100)-(2×1), with one H on each dimer atom", "note": "Its own record lists a doubt.", "r²SCAN+rVV10": 0.56, "HSE06-D3(BJ)": 0.56, "rev-vdW-DF2": 0.42, "RPBE": 1.86, "ωB97M-V on a cluster": 0.8}, {"member": "hydroxylated monoclinic HfO₂(-111), with 2.3 terminal OH and 2.3 bridging OH per nm²", "note": "Its own record lists a doubt.", "r²SCAN+rVV10": -1.25, "HSE06-D3(BJ)": -1.38, "rev-vdW-DF2": -0.67, "RPBE": 1.74, "ωB97M-V": -1.4}, {"member": "hydroxylated α-Al₂O₃(0001), with 15.3 bridging OH per nm²", "note": "Its own record lists a doubt. Its saddle is very loose, or another motion's.", "r²SCAN+rVV10": -0.3, "HSE06-D3(BJ)": -0.48, "rev-vdW-DF2": 0.0, "RPBE": 2.08, "ωB97M-V": -0.49}, {"member": "α-cristobalite SiO₂(101) with 4.9 single silanols per nm²", "r²SCAN+rVV10": -1.04, "HSE06-D3(BJ)": -1.12, "rev-vdW-DF2": -0.8, "RPBE": 0.7, "ωB97M-V": -1.06}, {"member": "β-Si₃N₄(0001) with 6.0 NH₂ and 6.0 NH per nm²", "note": "Only a later part of the step has a saddle."}], "agreement": {"margin": 0.03, "all methods but RPBE and ωB97M-V on a cluster": {"on_each_member's_sign": {"agree": 3, "disagree": 0, "too_close_to_tell": 1}, "on_each_pair's_order": {"agree": 5, "disagree": 1}}, "all methods": {"on_each_member's_sign": {"agree": 1, "disagree": 3}, "on_each_pair's_order": {"agree": 4, "disagree": 2}}, "HSE06-D3(BJ) against r²SCAN+rVV10": {"on_each_member's_sign": {"agree": 4, "disagree": 0}, "on_each_pair's_order": {"agree": 6, "disagree": 0}, "mean_difference": -0.0975, "mean_absolute_difference_as_percent_of_the_mean_size": 12.4, "mean_absolute_difference_in_changes_between_members_as_percent_of_their_mean_size": 9.6}, "rev-vdW-DF2 against r²SCAN+rVV10": {"on_each_member's_sign": {"agree": 3, "disagree": 0, "too_close_to_tell": 1}, "on_each_pair's_order": {"agree": 5, "disagree": 1}, "mean_difference": 0.245, "mean_absolute_difference_as_percent_of_the_mean_size": 40.0, "mean_absolute_difference_in_changes_between_members_as_percent_of_their_mean_size": 36.0}, "ωB97M-V against r²SCAN+rVV10": {"on_each_member's_sign": {"agree": 3, "disagree": 0}, "on_each_pair's_order": {"agree": 3, "disagree": 0}, "mean_difference": -0.12, "mean_absolute_difference_as_percent_of_the_mean_size": 13.9, "mean_absolute_difference_in_changes_between_members_as_percent_of_their_mean_size": 17.9}, "RPBE against r²SCAN+rVV10": {"on_each_member's_sign": {"agree": 1, "disagree": 3}, "on_each_pair's_order": {"agree": 4, "disagree": 2}, "mean_difference": 2.1, "mean_absolute_difference_as_percent_of_the_mean_size": 267.0, "mean_absolute_difference_in_changes_between_members_as_percent_of_their_mean_size": 92.5}}}, {"quantity": "the adsorption energy, in eV", "methods_and_checks": [{"for": ["Si(100)-(2×1), with one H on each dimer atom"], "about": "Plane-wave PAW DFT on slabs in the DFT code, with no zero-point terms. A learned potential proposed the structures, r²SCAN+rVV10 converged them, and any other method is a single point on those. This sort of step hasn't been checked against measurements. Where 17 of our saddles' energies from the gas were set against experiments, mostly for small molecules on silicon and metals, r²SCAN+rVV10 was off by 0.38 eV on average (70% of their mean size), and too low in 16. On the same structures the error was 0.30 eV (55%) in rev-vdW-DF2, 0.28 eV (51%) in RPBE. RPBE has no dispersion term, so can put a state that dispersion binds, as it does a large adsorbed molecule, far too high. The methods' agreement is therefore also counted without it. A value “on a cluster” is a hybrid's on the slab, corrected to the named method on a cluster that is cut from it, and so isn't independent of that hybrid's."}, {"for": ["hydroxylated monoclinic HfO₂(-111), with 2.3 terminal OH and 2.3 bridging OH per nm²", "hydroxylated α-Al₂O₃(0001), with 15.3 bridging OH per nm²", "α-cristobalite SiO₂(101) with 4.9 single silanols per nm²", "β-Si₃N₄(0001) with 6.0 NH₂ and 6.0 NH per nm²"], "about": "Plane-wave PAW DFT on slabs in the DFT code, with no zero-point terms. A learned potential proposed the structures, r²SCAN+rVV10 converged them, and any other method is a single point on those. This sort of step missed our check against measurements. Against 4 measured apparent activation energies, of silanes with silica's OH and of water with Al–CH₃, with zero-point terms added, r²SCAN+rVV10 was off by 0.27 eV on average (31% of their mean size), and too low in 2. On the same structures the error was 0.26 eV (30%) in HSE06-D3(BJ), 0.28 eV (33%) in rev-vdW-DF2, 0.48 eV (56%) in RPBE. Of 5 differences over 0.3 eV between those cases, r²SCAN+rVV10 had the right sign in 3, and was off by 0.45 eV (55%) on average. One reference was measured in supercritical CO₂, and one is our slope through two measured rates. No barrier of a metal precursor, or on a nitride, was checked. As a rough test of energies, one molecule's ligand exchanges in r²SCAN+rVV10 released this share of a whole cycle's measured heat, which includes the film's condensation: 72% for Al₂O₃. RPBE has no dispersion term, so can put a state that dispersion binds, as it does a large adsorbed molecule, far too high. The methods' agreement is therefore also counted without it."}], "members": [{"member": "Si(100)-(2×1), with one H on each dimer atom", "note": "Its own record lists a doubt.", "r²SCAN+rVV10": -0.68, "HSE06-D3(BJ)": -0.85, "rev-vdW-DF2": -0.67, "RPBE": 0.46, "ωB97M-V on a cluster": -0.81}, {"member": "hydroxylated monoclinic HfO₂(-111), with 2.3 terminal OH and 2.3 bridging OH per nm²", "note": "Its own record lists a doubt.", "r²SCAN+rVV10": -2.46, "HSE06-D3(BJ)": -2.6, "rev-vdW-DF2": -1.85, "RPBE": 0.4, "ωB97M-V": -2.63}, {"member": "hydroxylated α-Al₂O₃(0001), with 15.3 bridging OH per nm²", "note": "Its own record lists a doubt.", "r²SCAN+rVV10": -1.87, "HSE06-D3(BJ)": -2.04, "rev-vdW-DF2": -1.62, "RPBE": 0.49, "ωB97M-V": -2.0}, {"member": "α-cristobalite SiO₂(101) with 4.9 single silanols per nm²", "r²SCAN+rVV10": -1.62, "HSE06-D3(BJ)": -1.73, "rev-vdW-DF2": -1.45, "RPBE": 0.09, "ωB97M-V": -1.63}, {"member": "β-Si₃N₄(0001) with 6.0 NH₂ and 6.0 NH per nm²", "note": "Its own record lists a doubt. Its path starts with one bond already parted, for which no saddle was located. Its path starts with a bond already parted, so its barrier may be only a later part's.", "r²SCAN+rVV10": -1.08, "HSE06-D3(BJ)": -1.19, "rev-vdW-DF2": -0.86, "RPBE": 0.5, "ωB97M-V": -1.19}], "agreement": {"margin": 0.03, "all methods but RPBE and ωB97M-V on a cluster": {"on_each_member's_sign": {"agree": 5, "disagree": 0}, "on_each_pair's_order": {"agree": 10, "disagree": 0}}, "all methods": {"on_each_member's_sign": {"agree": 0, "disagree": 5}, "on_each_pair's_order": {"agree": 5, "disagree": 3, "too_close_to_tell": 2}}, "HSE06-D3(BJ) against r²SCAN+rVV10": {"on_each_member's_sign": {"agree": 5, "disagree": 0}, "on_each_pair's_order": {"agree": 10, "disagree": 0}, "mean_difference": -0.14, "mean_absolute_difference_as_percent_of_the_mean_size": 9.1, "mean_absolute_difference_in_changes_between_members_as_percent_of_their_mean_size": 4.1}, "rev-vdW-DF2 against r²SCAN+rVV10": {"on_each_member's_sign": {"agree": 5, "disagree": 0}, "on_each_pair's_order": {"agree": 10, "disagree": 0}, "mean_difference": 0.252, "mean_absolute_difference_as_percent_of_the_mean_size": 16.3, "mean_absolute_difference_in_changes_between_members_as_percent_of_their_mean_size": 29.4}, "ωB97M-V against r²SCAN+rVV10": {"on_each_member's_sign": {"agree": 4, "disagree": 0}, "on_each_pair's_order": {"agree": 6, "disagree": 0}, "mean_difference": -0.105, "mean_absolute_difference_as_percent_of_the_mean_size": 6.0, "mean_absolute_difference_in_changes_between_members_as_percent_of_their_mean_size": 11.4}, "RPBE against r²SCAN+rVV10": {"on_each_member's_sign": {"agree": 0, "disagree": 5}, "on_each_pair's_order": {"agree": 5, "disagree": 3, "too_close_to_tell": 2}, "mean_difference": 1.93, "mean_absolute_difference_as_percent_of_the_mean_size": 125.2, "mean_absolute_difference_in_changes_between_members_as_percent_of_their_mean_size": 97.0}}}, {"quantity": "the reaction energy, in eV", "methods_and_checks": [{"for": ["Si(100)-(2×1), with one H on each dimer atom"], "about": "Plane-wave PAW DFT on slabs in the DFT code, with no zero-point terms. A learned potential proposed the structures, r²SCAN+rVV10 converged them, and any other method is a single point on those. This sort of step hasn't been checked against measurements. Where 17 of our saddles' energies from the gas were set against experiments, mostly for small molecules on silicon and metals, r²SCAN+rVV10 was off by 0.38 eV on average (70% of their mean size), and too low in 16. On the same structures the error was 0.30 eV (55%) in rev-vdW-DF2, 0.28 eV (51%) in RPBE. RPBE has no dispersion term, so can put a state that dispersion binds, as it does a large adsorbed molecule, far too high. The methods' agreement is therefore also counted without it. A value “on a cluster” is a hybrid's on the slab, corrected to the named method on a cluster that is cut from it, and so isn't independent of that hybrid's."}, {"for": ["hydroxylated monoclinic HfO₂(-111), with 2.3 terminal OH and 2.3 bridging OH per nm²", "hydroxylated α-Al₂O₃(0001), with 15.3 bridging OH per nm²", "α-cristobalite SiO₂(101) with 4.9 single silanols per nm²", "β-Si₃N₄(0001) with 6.0 NH₂ and 6.0 NH per nm²"], "about": "Plane-wave PAW DFT on slabs in the DFT code, with no zero-point terms. A learned potential proposed the structures, r²SCAN+rVV10 converged them, and any other method is a single point on those. This sort of step missed our check against measurements. Against 4 measured apparent activation energies, of silanes with silica's OH and of water with Al–CH₃, with zero-point terms added, r²SCAN+rVV10 was off by 0.27 eV on average (31% of their mean size), and too low in 2. On the same structures the error was 0.26 eV (30%) in HSE06-D3(BJ), 0.28 eV (33%) in rev-vdW-DF2, 0.48 eV (56%) in RPBE. Of 5 differences over 0.3 eV between those cases, r²SCAN+rVV10 had the right sign in 3, and was off by 0.45 eV (55%) on average. One reference was measured in supercritical CO₂, and one is our slope through two measured rates. No barrier of a metal precursor, or on a nitride, was checked. As a rough test of energies, one molecule's ligand exchanges in r²SCAN+rVV10 released this share of a whole cycle's measured heat, which includes the film's condensation: 72% for Al₂O₃. RPBE has no dispersion term, so can put a state that dispersion binds, as it does a large adsorbed molecule, far too high. The methods' agreement is therefore also counted without it."}], "members": [{"member": "Si(100)-(2×1), with one H on each dimer atom", "note": "Its own record lists a doubt. In RPBE another of its products lies lower. The program warned of one of its states in rev-vdW-DF2 and RPBE.", "r²SCAN+rVV10": 0.32, "HSE06-D3(BJ)": 0.22, "rev-vdW-DF2": 0.05, "RPBE": 0.66}, {"member": "hydroxylated monoclinic HfO₂(-111), with 2.3 terminal OH and 2.3 bridging OH per nm²", "note": "Its own record lists a doubt.", "r²SCAN+rVV10": -0.68, "HSE06-D3(BJ)": -0.87, "rev-vdW-DF2": -0.48, "RPBE": 0.33, "ωB97M-V": -0.75}, {"member": "hydroxylated α-Al₂O₃(0001), with 15.3 bridging OH per nm²", "note": "Its own record lists a doubt.", "r²SCAN+rVV10": 0.01, "HSE06-D3(BJ)": -0.2, "rev-vdW-DF2": 0.11, "RPBE": 0.95, "ωB97M-V": -0.08}, {"member": "α-cristobalite SiO₂(101) with 4.9 single silanols per nm²", "r²SCAN+rVV10": 0.11, "HSE06-D3(BJ)": -0.04, "rev-vdW-DF2": 0.06, "RPBE": 0.57, "ωB97M-V": 0.05}, {"member": "β-Si₃N₄(0001) with 6.0 NH₂ and 6.0 NH per nm²", "note": "Its own record lists a doubt. Its path starts with a bond already parted, so its barrier may be only a later part's.", "r²SCAN+rVV10": 0.07, "HSE06-D3(BJ)": -0.11, "rev-vdW-DF2": 0.11, "RPBE": 0.91, "ωB97M-V": 0.01}], "agreement": {"margin": 0.03, "all methods but RPBE": {"on_each_member's_sign": {"agree": 2, "disagree": 3}, "on_each_pair's_order": {"agree": 4, "disagree": 4, "too_close_to_tell": 2}}, "all methods": {"on_each_member's_sign": {"agree": 1, "disagree": 4}, "on_each_pair's_order": {"agree": 4, "disagree": 5, "too_close_to_tell": 1}}, "HSE06-D3(BJ) against r²SCAN+rVV10": {"on_each_member's_sign": {"agree": 2, "disagree": 2, "too_close_to_tell": 1}, "on_each_pair's_order": {"agree": 10, "disagree": 0}, "mean_difference": -0.166, "mean_absolute_difference_as_percent_of_the_mean_size": 69.7, "mean_absolute_difference_in_changes_between_members_as_percent_of_their_mean_size": 12.4}, "rev-vdW-DF2 against r²SCAN+rVV10": {"on_each_member's_sign": {"agree": 4, "disagree": 0, "too_close_to_tell": 1}, "on_each_pair's_order": {"agree": 4, "disagree": 4, "too_close_to_tell": 2}, "mean_difference": 0.004, "mean_absolute_difference_as_percent_of_the_mean_size": 55.5, "mean_absolute_difference_in_changes_between_members_as_percent_of_their_mean_size": 51.9}, "ωB97M-V against r²SCAN+rVV10": {"on_each_member's_sign": {"agree": 2, "disagree": 0, "too_close_to_tell": 2}, "on_each_pair's_order": {"agree": 6, "disagree": 0}, "mean_difference": -0.07, "mean_absolute_difference_as_percent_of_the_mean_size": 32.2, "mean_absolute_difference_in_changes_between_members_as_percent_of_their_mean_size": 4.1}, "RPBE against r²SCAN+rVV10": {"on_each_member's_sign": {"agree": 3, "disagree": 1, "too_close_to_tell": 1}, "on_each_pair's_order": {"agree": 5, "disagree": 5}, "mean_difference": 0.718, "mean_absolute_difference_as_percent_of_the_mean_size": 301.7, "mean_absolute_difference_in_changes_between_members_as_percent_of_their_mean_size": 86.7}}}]}